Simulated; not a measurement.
{"material": "amorphous Ta₀.₇Lu₀.₃O₂.₂ on GaN", "family": "amorphous insulators on GaN and silicon carbide", "design": {"channel": "GaN", "host": "Ta", "guest": "Lu", "share": 0.3, "nitrogen": 0}, "what": "one periodic stack of amorphous Ta₀.₇Lu₀.₃O₂.₂ and GaN(0001), with two interfaces", "formula": "Ga120Lu9Ta21H18N120O75", "method": "Quenched from the melt with the learned potential PET-MAD, and partly relaxed in r²SCAN with the channel's inner planes held. The barriers use this stack's line-up, HSE06 edges for the channel, and dielectric-dependent PBE0 edges for the vibrating glass. The channel is two mirrored halves, whose backs are capped with hydrogen and face each other across a gap.", "check_against_measurements": {"summary": "Barriers for holes were compared with 18 photoemission values from three groups, mostly of simple oxides on GaN. A change of insulator within one group's values was 0.63 eV off, against 1.03 eV for predicting no change, but among the metal oxides alone it was hardly better than predicting no change. Barriers for electrons failed the same check (1.6 eV off, no better than no change), and oxynitrides, the interface's own dipole and the other properties are unchecked.", "properties": {"barrier for holes": {"bar": "missed, with an error in a change of 0.63 eV, where 0.5 was allowed and predicting no change gives 1.03", "least_change_taken_as_resolved": "0.65 eV"}}, "failed": {"barrier for electrons": "an error in a change of 1.63 eV, against a bar of 0.50 and 1.60 for predicting no change"}}, "known_limit": "Against 12 measured cases on GaN and SiC, ten of this method's conduction edges were within about 0.8 eV, as often high as low. MgO's was about 3 eV too low, and that of an oxide of Al and Ti 1.5 eV too high. So a change in the barrier for electrons between insulators was no better than predicting none.", "caveats": ["By our own rule, a cell is partly crystallised if its cations' strongest Bragg peak is over half a perfect crystal's. Glassy ones have 0.15 to 0.4 of it, and some lie between.", "The hybrid's gaps of these glasses can miss those of real films by about 2 eV either way. Silica's is 9.9 eV against a measured 8.9 (Afanas'ev and Stesmans, 2000), and MgO's barriers on GaN are 2.3 eV for holes and 0.1 for electrons, against a measured 1.2 and 2.8 (Supardan and colleagues, 2019)."], "against_photoemission": "This very pair wasn't compared. In the check's Ta₂O₅ on GaN, the insulator's conduction edge over the channel's valence edge is 0.78 eV above one group's measured value, and the barrier for holes is 0.44 eV above one group's measured value. This design may miss by another amount.", "quench_ps": 13.8, "partly_crystallised": false, "strongest_bragg_peak_of_the_cations": 0.266, "barriers_ev": {"electrons": 1.375, "holes": 1.128}, "r2scan_gap_at_one_k_point_ev": 2.119, "largest_force_left_ev_angstrom": 0.123, "structure_from_learned_potential": {"lattice_angstrom": [[9.567, 5.524, 0.0], [-9.567, 5.524, 0.0], [0.0, 0.0, 44.704]], "sites_fractional": [["Ga", 0.0038, 0.5048, 0.6264], ["Ga", 0.1688, 0.8441, 0.6301], ["Ga", 0.996, 0.9973, 0.6233], ["Ga", 0.1568, 0.3276, 0.63], ["Ga", 0.329, 0.6674, 0.6258], ["Ga", 0.3337, 0.172, 0.6266], ["Ga", 0.4965, 0.5021, 0.6274], ["Ga", 0.6669, 0.8359, 0.625], ["Ga", 0.5015, 0.9991, 0.6266], ["Ga", 0.6609, 0.3362, 0.6261], ["Ga", 0.8352, 0.6656, 0.6281], ["Ga", 0.8315, 0.1662, 0.626], ["N", 0.167, 0.6775, 0.6134], ["N", 0.3359, 0.0049, 0.6141], ["N", 0.1646, 0.1678, 0.6133], ["N", 0.3247, 0.4957, 0.6146], ["N", 0.4973, 0.8322, 0.6114], ["N", 0.4967, 0.3373, 0.6118], ["N", 0.668, 0.6664, 0.614], ["N", 0.8312, 0.0023, 0.6109], ["N", 0.666, 0.1697, 0.6134], ["N", 0.833, 0.4987, 0.6133], ["N", 0.0001, 0.831, 0.6131], ["N", 0.9975, 0.3335, 0.6129], ["Ga", 0.1669, 0.669, 0.5697], ["Ga", 0.3333, 0.0001, 0.5699], ["Ga", 0.167, 0.168, 0.5694], ["Ga", 0.3317, 0.4987, 0.5701], ["Ga", 0.4996, 0.8333, 0.5687], ["Ga", 0.4995, 0.3337, 0.5689], ["Ga", 0.6671, 0.6662, 0.5697], ["Ga", 0.8326, 0.0005, 0.5682], ["Ga", 0.6667, 0.167, 0.5694], ["Ga", 0.8335, 0.4997, 0.5695], ["Ga", 0.0005, 0.832, 0.5694], ["Ga", 0.0002, 0.3333, 0.5695], ["N", 0.0, 0.5, 0.5552], ["N", 0.1667, 0.8333, 0.5552], ["N", 0.0, 0.0, 0.5552], ["N", 0.1667, 0.3333, 0.5552], ["N", 0.3333, 0.6667, 0.5552], ["N", 0.3333, 0.1667, 0.5552], ["N", 0.5, 0.5, 0.5552], ["N", 0.6667, 0.8333, 0.5552], ["N", 0.5, 0.0, 0.5552], ["N", 0.6667, 0.3333, 0.5552], ["N", 0.8333, 0.6667, 0.5552], ["N", 0.8333, 0.1667, 0.5552], ["Ga", 0.0, 0.5, 0.5114], ["Ga", 0.1667, 0.8333, 0.5114], ["Ga", 0.0, 0.0, 0.5114], ["Ga", 0.1667, 0.3333, 0.5114], ["Ga", 0.3333, 0.6667, 0.5114], ["Ga", 0.3333, 0.1667, 0.5114], ["Ga", 0.5, 0.5, 0.5114], ["Ga", 0.6667, 0.8333, 0.5114], ["Ga", 0.5, 0.0, 0.5114], ["Ga", 0.6667, 0.3333, 0.5114], ["Ga", 0.8333, 0.6667, 0.5114], ["Ga", 0.8333, 0.1667, 0.5114], ["N", 0.1667, 0.6667, 0.4971], ["N", 0.3333, 1.0, 0.4971], ["N", 0.1667, 0.1667, 0.4971], ["N", 0.3333, 0.5, 0.4971], ["N", 0.5, 0.8333, 0.4971], ["N", 0.5, 0.3333, 0.4971], ["N", 0.6667, 0.6667, 0.4971], ["N", 0.8333, 1.0, 0.4971], ["N", 0.6667, 0.1667, 0.4971], ["N", 0.8333, 0.5, 0.4971], ["N", 0.0, 0.8333, 0.4971], ["N", 1.0, 0.3333, 0.4971], ["Ga", 0.1667, 0.6667, 0.4533], ["Ga", 0.3333, 1.0, 0.4533], ["Ga", 0.1667, 0.1667, 0.4533], ["Ga", 0.3333, 0.5, 0.4533], ["Ga", 0.5, 0.8333, 0.4533], ["Ga", 0.5, 0.3333, 0.4533], ["Ga", 0.6667, 0.6667, 0.4533], ["Ga", 0.8333, 1.0, 0.4533], ["Ga", 0.6667, 0.1667, 0.4533], ["Ga", 0.8333, 0.5, 0.4533], ["Ga", 0.0, 0.8333, 0.4533], ["Ga", 1.0, 0.3333, 0.4533], ["N", 0.0, 0.5, 0.439], ["N", 0.1667, 0.8333, 0.439], ["N", 0.0, 0.0, 0.439], ["N", 0.1667, 0.3333, 0.439], ["N", 0.3333, 0.6667, 0.439], ["N", 0.3333, 0.1667, 0.439], ["N", 0.5, 0.5, 0.439], ["N", 0.6667, 0.8333, 0.439], ["N", 0.5, 0.0, 0.439], ["N", 0.6667, 0.3333, 0.439], ["N", 0.8333, 0.6667, 0.439], ["N", 0.8333, 0.1667, 0.439], ["Ga", 0.0, 0.5, 0.3952], ["Ga", 0.1667, 0.8333, 0.3952], ["Ga", 0.0, 0.0, 0.3952], ["Ga", 0.1667, 0.3333, 0.3952], ["Ga", 0.3333, 0.6667, 0.3952], ["Ga", 0.3333, 0.1667, 0.3952], ["Ga", 0.5, 0.5, 0.3952], ["Ga", 0.6667, 0.8333, 0.3952], ["Ga", 0.5, 0.0, 0.3952], ["Ga", 0.6667, 0.3333, 0.3952], ["Ga", 0.8333, 0.6667, 0.3952], ["Ga", 0.8333, 0.1667, 0.3952], ["N", 0.1667, 0.6667, 0.3809], ["N", 0.3333, 1.0, 0.3809], ["N", 0.1667, 0.1667, 0.3809], ["N", 0.3333, 0.5, 0.3809], ["N", 0.5, 0.8333, 0.3809], ["N", 0.5, 0.3333, 0.3809], ["N", 0.6667, 0.6667, 0.3809], ["N", 0.8333, 1.0, 0.3809], ["N", 0.6667, 0.1667, 0.3809], ["N", 0.8333, 0.5, 0.3809], ["N", 0.0, 0.8333, 0.3809], ["N", 1.0, 0.3333, 0.3809], ["H", 0.3333, 1.0, 0.3581], ["H", 0.1667, 0.1667, 0.3581], ["H", 0.3333, 0.5, 0.3581], ["H", 0.5, 0.8333, 0.3581], ["H", 0.6667, 0.6667, 0.3581], ["H", 0.6667, 0.1667, 0.3581], ["H", 0.8333, 0.5, 0.3581], ["H", 0.0, 0.8333, 0.3581], ["H", 1.0, 0.3333, 0.3581], ["Ga", 0.0019, 0.5043, 0.9992], ["Ga", 0.1698, 0.8387, 0.0029], ["Ga", 0.0013, 0.0046, 0.0002], ["Ga", 0.1718, 0.3412, 0.0002], ["Ga", 0.3342, 0.6739, 0.0016], ["Ga", 0.3356, 0.1715, 0.9995], ["Ga", 0.5025, 0.5059, 0.9983], ["Ga", 0.668, 0.8403, 0.9988], ["Ga", 0.5007, 0.0054, 0.9995], ["Ga", 0.6657, 0.3376, 0.9999], ["Ga", 0.8333, 0.6694, 0.0024], ["Ga", 0.8329, 0.1695, 0.0003], ["N", 0.1646, 0.6691, 0.0154], ["N", 0.3362, 0.0061, 0.015], ["N", 0.1685, 0.1715, 0.0133], ["N", 0.3376, 0.5068, 0.0146], ["N", 0.503, 0.8412, 0.0147], ["N", 0.5005, 0.3396, 0.0143], ["N", 0.6683, 0.6733, 0.014], ["N", 0.8354, 0.0033, 0.0143], ["N", 0.6665, 0.1718, 0.0143], ["N", 0.8343, 0.5019, 0.0139], ["N", 0.0002, 0.8371, 0.0152], ["N", 0.0012, 0.3365, 0.0137], ["Ga", 0.1662, 0.6663, 0.0585], ["Ga", 0.3347, 0.0014, 0.0583], ["Ga", 0.1672, 0.1674, 0.0576], ["Ga", 0.3346, 0.5009, 0.0579], ["Ga", 0.5009, 0.8348, 0.058], ["Ga", 0.5002, 0.3345, 0.0577], ["Ga", 0.6661, 0.6675, 0.0578], ["Ga", 0.8333, 0.9999, 0.0578], ["Ga", 0.6664, 0.1671, 0.0578], ["Ga", 0.8336, 0.4996, 0.0579], ["Ga", 1.0, 0.834, 0.0586], ["Ga", 0.0002, 0.3336, 0.0576], ["N", 0.0, 0.5, 0.0724], ["N", 0.1667, 0.8333, 0.0724], ["N", 0.0, 0.0, 0.0724], ["N", 0.1667, 0.3333, 0.0724], ["N", 0.3333, 0.6667, 0.0724], ["N", 0.3333, 0.1667, 0.0724], ["N", 0.5, 0.5, 0.0724], ["N", 0.6667, 0.8333, 0.0724], ["N", 0.5, 0.0, 0.0724], ["N", 0.6667, 0.3333, 0.0724], ["N", 0.8333, 0.6667, 0.0724], ["N", 0.8333, 0.1667, 0.0724], ["Ga", 0.0, 0.5, 0.1162], ["Ga", 0.1667, 0.8333, 0.1162], ["Ga", 0.0, 0.0, 0.1162], ["Ga", 0.1667, 0.3333, 0.1162], ["Ga", 0.3333, 0.6667, 0.1162], ["Ga", 0.3333, 0.1667, 0.1162], ["Ga", 0.5, 0.5, 0.1162], ["Ga", 0.6667, 0.8333, 0.1162], ["Ga", 0.5, 0.0, 0.1162], ["Ga", 0.6667, 0.3333, 0.1162], ["Ga", 0.8333, 0.6667, 0.1162], ["Ga", 0.8333, 0.1667, 0.1162], ["N", 0.1667, 0.6667, 0.1305], ["N", 0.3333, 1.0, 0.1305], ["N", 0.1667, 0.1667, 0.1305], ["N", 0.3333, 0.5, 0.1305], ["N", 0.5, 0.8333, 0.1305], ["N", 0.5, 0.3333, 0.1305], ["N", 0.6667, 0.6667, 0.1305], ["N", 0.8333, 1.0, 0.1305], ["N", 0.6667, 0.1667, 0.1305], ["N", 0.8333, 0.5, 0.1305], ["N", 0.0, 0.8333, 0.1305], ["N", 1.0, 0.3333, 0.1305], ["Ga", 0.1667, 0.6667, 0.1743], ["Ga", 0.3333, 1.0, 0.1743], ["Ga", 0.1667, 0.1667, 0.1743], ["Ga", 0.3333, 0.5, 0.1743], ["Ga", 0.5, 0.8333, 0.1743], ["Ga", 0.5, 0.3333, 0.1743], ["Ga", 0.6667, 0.6667, 0.1743], ["Ga", 0.8333, 1.0, 0.1743], ["Ga", 0.6667, 0.1667, 0.1743], ["Ga", 0.8333, 0.5, 0.1743], ["Ga", 0.0, 0.8333, 0.1743], ["Ga", 1.0, 0.3333, 0.1743], ["N", 0.0, 0.5, 0.1886], ["N", 0.1667, 0.8333, 0.1886], ["N", 0.0, 0.0, 0.1886], ["N", 0.1667, 0.3333, 0.1886], ["N", 0.3333, 0.6667, 0.1886], ["N", 0.3333, 0.1667, 0.1886], ["N", 0.5, 0.5, 0.1886], ["N", 0.6667, 0.8333, 0.1886], ["N", 0.5, 0.0, 0.1886], ["N", 0.6667, 0.3333, 0.1886], ["N", 0.8333, 0.6667, 0.1886], ["N", 0.8333, 0.1667, 0.1886], ["Ga", 0.0, 0.5, 0.2324], ["Ga", 0.1667, 0.8333, 0.2324], ["Ga", 0.0, 0.0, 0.2324], ["Ga", 0.1667, 0.3333, 0.2324], ["Ga", 0.3333, 0.6667, 0.2324], ["Ga", 0.3333, 0.1667, 0.2324], ["Ga", 0.5, 0.5, 0.2324], ["Ga", 0.6667, 0.8333, 0.2324], ["Ga", 0.5, 0.0, 0.2324], ["Ga", 0.6667, 0.3333, 0.2324], ["Ga", 0.8333, 0.6667, 0.2324], ["Ga", 0.8333, 0.1667, 0.2324], ["N", 0.1667, 0.6667, 0.2467], ["N", 0.3333, 1.0, 0.2467], ["N", 0.1667, 0.1667, 0.2467], ["N", 0.3333, 0.5, 0.2467], ["N", 0.5, 0.8333, 0.2467], ["N", 0.5, 0.3333, 0.2467], ["N", 0.6667, 0.6667, 0.2467], ["N", 0.8333, 1.0, 0.2467], ["N", 0.6667, 0.1667, 0.2467], ["N", 0.8333, 0.5, 0.2467], ["N", 0.0, 0.8333, 0.2467], ["N", 1.0, 0.3333, 0.2467], ["H", 0.3333, 1.0, 0.2695], ["H", 0.1667, 0.1667, 0.2695], ["H", 0.3333, 0.5, 0.2695], ["H", 0.5, 0.8333, 0.2695], ["H", 0.6667, 0.6667, 0.2695], ["H", 0.6667, 0.1667, 0.2695], ["H", 0.8333, 0.5, 0.2695], ["H", 0.0, 0.8333, 0.2695], ["H", 1.0, 0.3333, 0.2695], ["O", 0.4395, 0.8855, 0.7214], ["O", 0.1575, 0.7592, 0.789], ["O", 0.839, 0.5266, 0.8944], ["Ta", 0.486, 0.3566, 0.695], ["O", 0.0895, 0.6547, 0.8542], ["O", 0.8496, 0.6727, 0.9596], ["Lu", 0.3112, 0.8264, 0.9289], ["O", 0.8623, 0.2418, 0.8588], ["O", 0.8432, 0.6509, 0.786], ["Ta", 0.6815, 0.0144, 0.9315], ["O", 0.3214, 0.1723, 0.8382], ["Ta", 0.3453, 0.2245, 0.7977], ["O", 0.7602, 0.8925, 0.7727], ["O", 0.1195, 0.9067, 0.8622], ["Ta", 0.7344, 0.5669, 0.8188], ["O", 0.8433, 0.7078, 0.8489], ["O", 0.2442, 0.9548, 0.7367], ["O", 0.349, 0.6875, 0.6668], ["O", 0.361, 0.8625, 0.8319], ["Ta", 0.2426, 0.0465, 0.6998], ["O", 0.8623, 0.6402, 0.6683], ["O", 0.5474, 0.7153, 0.7151], ["O", 0.5279, 0.5325, 0.9578], ["O", 0.6509, 0.158, 0.9126], ["O", 0.5331, 0.4213, 0.8068], ["O", 0.26, 0.5971, 0.9102], ["Ta", 0.9769, 0.1602, 0.8762], ["O", 0.3071, 0.3778, 0.7868], ["Ta", 0.457, 0.0261, 0.7484], ["O", 0.5155, 0.9579, 0.7809], ["O", 0.1009, 0.7617, 0.9115], ["O", 0.0511, 0.4833, 0.8109], ["O", 0.1461, 0.1505, 0.891], ["O", 0.0988, 0.2855, 0.6713], ["O", 0.0897, 0.2747, 0.8414], ["O", 0.9936, 0.2316, 0.7813], ["Ta", 0.2068, 0.6887, 0.8201], ["O", 0.8093, 0.0214, 0.9024], ["Lu", 0.0342, 0.7939, 0.7593], ["Lu", 0.7137, 0.3038, 0.8744], ["O", 0.6535, 0.4659, 0.7181], ["O", 0.5229, 0.9937, 0.6678], ["O", 0.6235, 0.325, 0.6668], ["O", 0.3291, 0.6918, 0.9615], ["O", 0.0033, 0.9806, 0.9587], ["O", 0.9069, 0.8101, 0.904], ["O", 0.3453, 0.3117, 0.7225], ["O", 0.1821, 0.1145, 0.7778], ["O", 0.6069, 0.6527, 0.829], ["O", 0.168, 0.8518, 0.9617], ["Ta", 0.0438, 0.3978, 0.6967], ["O", 0.6502, 0.3411, 0.9582], ["O", 0.4475, 0.16, 0.7769], ["O", 0.5551, 0.6218, 0.7659], ["Ta", 0.0003, 0.8278, 0.9412], ["O", 0.8592, 0.3952, 0.7039], ["Lu", 0.6752, 0.5291, 0.9264], ["Ta", 0.1232, 0.4549, 0.9339], ["O", 0.6148, 0.6506, 0.9004], ["O", 0.9577, 0.973, 0.6632], ["O", 0.3628, 0.1773, 0.9588], ["O", 0.556, 0.1399, 0.8482], ["O", 0.487, 0.4851, 0.6684], ["O", 0.0921, 0.0782, 0.713], ["O", 0.7694, 0.4353, 0.834], ["Ta", 0.248, 0.0751, 0.8749], ["O", 0.4517, 0.1483, 0.71], ["O", 0.0168, 0.3114, 0.9078], ["O", 0.9144, 0.0042, 0.8533], ["O", 0.3293, 0.1942, 0.6682], ["O", 0.3477, 0.0413, 0.9054], ["Ta", 0.6994, 0.7684, 0.7414], ["O", 0.7542, 0.1557, 0.8056], ["O", 0.65, 0.8508, 0.9577], ["O", 0.0151, 0.6516, 0.7269], ["Lu", 0.1599, 0.2746, 0.7482], ["O", 0.1863, 0.9082, 0.6712], ["Ta", 0.9745, 0.6979, 0.8777], ["Lu", 0.7909, 0.0939, 0.7628], ["O", 0.8272, 0.1544, 0.6687], ["O", 0.4985, 0.0184, 0.957], ["Lu", 0.4793, 0.6685, 0.9317], ["Ta", 0.8486, 0.5679, 0.706], ["Ta", 0.5071, 0.1916, 0.9345], ["O", 0.195, 0.3741, 0.9593], ["O", 0.6514, 0.1412, 0.7378], ["Ta", 0.9245, 0.0719, 0.6917], ["O", 0.6275, 0.9114, 0.8455], ["O", 0.3381, 0.6248, 0.8097], ["O", 0.6581, 0.8492, 0.6651], ["O", 0.5126, 0.8645, 0.9118], ["Lu", 0.6649, 0.1879, 0.6916], ["Ta", 0.5612, 0.0058, 0.8252], ["Ta", 0.9575, 0.2947, 0.8185], ["O", 0.1807, 0.4692, 0.7241], ["Lu", 0.7308, 0.8181, 0.869], ["O", 0.7804, 0.9552, 0.7179], ["Ta", 0.4993, 0.817, 0.6876], ["Ta", 0.4599, 0.5583, 0.8009], ["O", 0.5486, 0.3253, 0.9033], ["O", 0.8044, 0.1405, 0.9603], ["O", 0.0636, 0.5177, 0.6652], ["O", 0.9564, 0.2202, 0.7225], ["O", 0.8422, 0.7372, 0.728], ["O", 0.0136, 0.5029, 0.9577]]}, "structure_after_r2scan": {"lattice_angstrom": [[9.567, 5.524, 0.0], [-9.567, 5.524, 0.0], [0.0, 0.0, 44.704]], "sites_fractional": [["Ga", 0.0027, 0.5023, 0.627], ["Ga", 0.1682, 0.8404, 0.6302], ["Ga", 0.9956, 0.9946, 0.6235], ["Ga", 0.1567, 0.3259, 0.6304], ["Ga", 0.3288, 0.6643, 0.6261], ["Ga", 0.3331, 0.1695, 0.6272], ["Ga", 0.4967, 0.4994, 0.6277], ["Ga", 0.6657, 0.8326, 0.6253], ["Ga", 0.5007, 0.9958, 0.627], ["Ga", 0.6604, 0.3329, 0.6265], ["Ga", 0.8345, 0.6629, 0.6284], ["Ga", 0.8312, 0.1633, 0.6264], ["N", 0.1667, 0.6742, 0.6136], ["N", 0.3352, 0.0025, 0.6142], ["N", 0.1642, 0.166, 0.6135], ["N", 0.3251, 0.4934, 0.6146], ["N", 0.4965, 0.8295, 0.6115], ["N", 0.4963, 0.3344, 0.6121], ["N", 0.6677, 0.6638, 0.6139], ["N", 0.8305, 0.9993, 0.6112], ["N", 0.6654, 0.1664, 0.6135], ["N", 0.8324, 0.4961, 0.6134], ["N", 0.9998, 0.8284, 0.6131], ["N", 0.9974, 0.3317, 0.6132], ["Ga", 0.1669, 0.6687, 0.5698], ["Ga", 0.3333, 1.0, 0.5701], ["Ga", 0.1672, 0.168, 0.5696], ["Ga", 0.3317, 0.4984, 0.5702], ["Ga", 0.4995, 0.8331, 0.5688], ["Ga", 0.4994, 0.3335, 0.5691], ["Ga", 0.6671, 0.6659, 0.5699], ["Ga", 0.8325, 0.0002, 0.5684], ["Ga", 0.6666, 0.1667, 0.5696], ["Ga", 0.8334, 0.4994, 0.5697], ["Ga", 0.0003, 0.8316, 0.5695], ["Ga", 0.0002, 0.3332, 0.5697], ["N", 0.0, 0.5, 0.5552], ["N", 0.1667, 0.8333, 0.5552], ["N", 0.0, 0.0, 0.5552], ["N", 0.1667, 0.3333, 0.5552], ["N", 0.3333, 0.6667, 0.5552], ["N", 0.3333, 0.1667, 0.5552], ["N", 0.5, 0.5, 0.5552], ["N", 0.6667, 0.8333, 0.5552], ["N", 0.5, 0.0, 0.5552], ["N", 0.6667, 0.3333, 0.5552], ["N", 0.8333, 0.6667, 0.5552], ["N", 0.8333, 0.1667, 0.5552], ["Ga", 0.0, 0.5, 0.5114], ["Ga", 0.1667, 0.8333, 0.5114], ["Ga", 0.0, 0.0, 0.5114], ["Ga", 0.1667, 0.3333, 0.5114], ["Ga", 0.3333, 0.6667, 0.5114], ["Ga", 0.3333, 0.1667, 0.5114], ["Ga", 0.5, 0.5, 0.5114], ["Ga", 0.6667, 0.8333, 0.5114], ["Ga", 0.5, 0.0, 0.5114], ["Ga", 0.6667, 0.3333, 0.5114], ["Ga", 0.8333, 0.6667, 0.5114], ["Ga", 0.8333, 0.1667, 0.5114], ["N", 0.1667, 0.6667, 0.4971], ["N", 0.3333, 1.0, 0.4971], ["N", 0.1667, 0.1667, 0.4971], ["N", 0.3333, 0.5, 0.4971], ["N", 0.5, 0.8333, 0.4971], ["N", 0.5, 0.3333, 0.4971], ["N", 0.6667, 0.6667, 0.4971], ["N", 0.8333, 1.0, 0.4971], ["N", 0.6667, 0.1667, 0.4971], ["N", 0.8333, 0.5, 0.4971], ["N", 0.0, 0.8333, 0.4971], ["N", 1.0, 0.3333, 0.4971], ["Ga", 0.1667, 0.6667, 0.4533], ["Ga", 0.3333, 1.0, 0.4533], ["Ga", 0.1667, 0.1667, 0.4533], ["Ga", 0.3333, 0.5, 0.4533], ["Ga", 0.5, 0.8333, 0.4533], ["Ga", 0.5, 0.3333, 0.4533], ["Ga", 0.6667, 0.6667, 0.4533], ["Ga", 0.8333, 1.0, 0.4533], ["Ga", 0.6667, 0.1667, 0.4533], ["Ga", 0.8333, 0.5, 0.4533], ["Ga", 0.0, 0.8333, 0.4533], ["Ga", 1.0, 0.3333, 0.4533], ["N", 0.0, 0.5, 0.439], ["N", 0.1667, 0.8333, 0.439], ["N", 0.0, 0.0, 0.439], ["N", 0.1667, 0.3333, 0.439], ["N", 0.3333, 0.6667, 0.439], ["N", 0.3333, 0.1667, 0.439], ["N", 0.5, 0.5, 0.439], ["N", 0.6667, 0.8333, 0.439], ["N", 0.5, 0.0, 0.439], ["N", 0.6667, 0.3333, 0.439], ["N", 0.8333, 0.6667, 0.439], ["N", 0.8333, 0.1667, 0.439], ["Ga", 0.0, 0.5, 0.3952], ["Ga", 0.1667, 0.8333, 0.3952], ["Ga", 0.0, 0.0, 0.3952], ["Ga", 0.1667, 0.3333, 0.3952], ["Ga", 0.3333, 0.6667, 0.3952], ["Ga", 0.3333, 0.1667, 0.3952], ["Ga", 0.5, 0.5, 0.3952], ["Ga", 0.6667, 0.8333, 0.3952], ["Ga", 0.5, 0.0, 0.3952], ["Ga", 0.6667, 0.3333, 0.3952], ["Ga", 0.8333, 0.6667, 0.3952], ["Ga", 0.8333, 0.1667, 0.3952], ["N", 0.1667, 0.6667, 0.3809], ["N", 0.3333, 1.0, 0.3809], ["N", 0.1667, 0.1667, 0.3809], ["N", 0.3333, 0.5, 0.3809], ["N", 0.5, 0.8333, 0.3809], ["N", 0.5, 0.3333, 0.3809], ["N", 0.6667, 0.6667, 0.3809], ["N", 0.8333, 1.0, 0.3809], ["N", 0.6667, 0.1667, 0.3809], ["N", 0.8333, 0.5, 0.3809], ["N", 0.0, 0.8333, 0.3809], ["N", 1.0, 0.3333, 0.3809], ["H", 0.3333, 1.0, 0.3581], ["H", 0.1667, 0.1667, 0.3581], ["H", 0.3333, 0.5, 0.3581], ["H", 0.5, 0.8333, 0.3581], ["H", 0.6667, 0.6667, 0.3581], ["H", 0.6667, 0.1667, 0.3581], ["H", 0.8333, 0.5, 0.3581], ["H", 0.0, 0.8333, 0.3581], ["H", 1.0, 0.3333, 0.3581], ["Ga", 0.0026, 0.4997, 0.999], ["Ga", 0.1703, 0.8354, 0.0031], ["Ga", 0.0015, 0.0007, 0.0002], ["Ga", 0.1727, 0.3374, 0.0006], ["Ga", 0.3352, 0.6701, 0.0018], ["Ga", 0.3367, 0.1681, 0.9997], ["Ga", 0.5034, 0.5021, 0.9986], ["Ga", 0.6683, 0.836, 0.9992], ["Ga", 0.5012, 0.0012, 0.9998], ["Ga", 0.6661, 0.3336, 1.0], ["Ga", 0.8342, 0.666, 0.0024], ["Ga", 0.8331, 0.1653, 0.0002], ["N", 0.165, 0.6654, 0.0153], ["N", 0.3369, 0.0028, 0.0152], ["N", 0.1691, 0.1676, 0.0134], ["N", 0.3388, 0.5034, 0.0148], ["N", 0.5038, 0.8378, 0.0149], ["N", 0.5014, 0.3361, 0.0144], ["N", 0.6693, 0.6699, 0.0141], ["N", 0.8359, 0.9996, 0.0144], ["N", 0.6672, 0.1683, 0.0143], ["N", 0.8352, 0.4985, 0.0138], ["N", 0.0009, 0.8338, 0.0154], ["N", 0.0016, 0.3324, 0.0139], ["Ga", 0.1661, 0.6659, 0.0584], ["Ga", 0.3347, 0.0011, 0.0584], ["Ga", 0.1672, 0.1668, 0.0576], ["Ga", 0.3347, 0.5006, 0.058], ["Ga", 0.5009, 0.8345, 0.0581], ["Ga", 0.5002, 0.3342, 0.0577], ["Ga", 0.6662, 0.6672, 0.0578], ["Ga", 0.8333, 0.9995, 0.0579], ["Ga", 0.6664, 0.1668, 0.0578], ["Ga", 0.8337, 0.4992, 0.0579], ["Ga", 0.9999, 0.8337, 0.0586], ["Ga", 0.0001, 0.3332, 0.0576], ["N", 0.0, 0.5, 0.0724], ["N", 0.1667, 0.8333, 0.0724], ["N", 0.0, 0.0, 0.0724], ["N", 0.1667, 0.3333, 0.0724], ["N", 0.3333, 0.6667, 0.0724], ["N", 0.3333, 0.1667, 0.0724], ["N", 0.5, 0.5, 0.0724], ["N", 0.6667, 0.8333, 0.0724], ["N", 0.5, 0.0, 0.0724], ["N", 0.6667, 0.3333, 0.0724], ["N", 0.8333, 0.6667, 0.0724], ["N", 0.8333, 0.1667, 0.0724], ["Ga", 0.0, 0.5, 0.1162], ["Ga", 0.1667, 0.8333, 0.1162], ["Ga", 0.0, 0.0, 0.1162], ["Ga", 0.1667, 0.3333, 0.1162], ["Ga", 0.3333, 0.6667, 0.1162], ["Ga", 0.3333, 0.1667, 0.1162], ["Ga", 0.5, 0.5, 0.1162], ["Ga", 0.6667, 0.8333, 0.1162], ["Ga", 0.5, 0.0, 0.1162], ["Ga", 0.6667, 0.3333, 0.1162], ["Ga", 0.8333, 0.6667, 0.1162], ["Ga", 0.8333, 0.1667, 0.1162], ["N", 0.1667, 0.6667, 0.1305], ["N", 0.3333, 1.0, 0.1305], ["N", 0.1667, 0.1667, 0.1305], ["N", 0.3333, 0.5, 0.1305], ["N", 0.5, 0.8333, 0.1305], ["N", 0.5, 0.3333, 0.1305], ["N", 0.6667, 0.6667, 0.1305], ["N", 0.8333, 1.0, 0.1305], ["N", 0.6667, 0.1667, 0.1305], ["N", 0.8333, 0.5, 0.1305], ["N", 0.0, 0.8333, 0.1305], ["N", 1.0, 0.3333, 0.1305], ["Ga", 0.1667, 0.6667, 0.1743], ["Ga", 0.3333, 1.0, 0.1743], ["Ga", 0.1667, 0.1667, 0.1743], ["Ga", 0.3333, 0.5, 0.1743], ["Ga", 0.5, 0.8333, 0.1743], ["Ga", 0.5, 0.3333, 0.1743], ["Ga", 0.6667, 0.6667, 0.1743], ["Ga", 0.8333, 1.0, 0.1743], ["Ga", 0.6667, 0.1667, 0.1743], ["Ga", 0.8333, 0.5, 0.1743], ["Ga", 0.0, 0.8333, 0.1743], ["Ga", 1.0, 0.3333, 0.1743], ["N", 0.0, 0.5, 0.1886], ["N", 0.1667, 0.8333, 0.1886], ["N", 0.0, 0.0, 0.1886], ["N", 0.1667, 0.3333, 0.1886], ["N", 0.3333, 0.6667, 0.1886], ["N", 0.3333, 0.1667, 0.1886], ["N", 0.5, 0.5, 0.1886], ["N", 0.6667, 0.8333, 0.1886], ["N", 0.5, 0.0, 0.1886], ["N", 0.6667, 0.3333, 0.1886], ["N", 0.8333, 0.6667, 0.1886], ["N", 0.8333, 0.1667, 0.1886], ["Ga", 0.0, 0.5, 0.2324], ["Ga", 0.1667, 0.8333, 0.2324], ["Ga", 0.0, 0.0, 0.2324], ["Ga", 0.1667, 0.3333, 0.2324], ["Ga", 0.3333, 0.6667, 0.2324], ["Ga", 0.3333, 0.1667, 0.2324], ["Ga", 0.5, 0.5, 0.2324], ["Ga", 0.6667, 0.8333, 0.2324], ["Ga", 0.5, 0.0, 0.2324], ["Ga", 0.6667, 0.3333, 0.2324], ["Ga", 0.8333, 0.6667, 0.2324], ["Ga", 0.8333, 0.1667, 0.2324], ["N", 0.1667, 0.6667, 0.2467], ["N", 0.3333, 1.0, 0.2467], ["N", 0.1667, 0.1667, 0.2467], ["N", 0.3333, 0.5, 0.2467], ["N", 0.5, 0.8333, 0.2467], ["N", 0.5, 0.3333, 0.2467], ["N", 0.6667, 0.6667, 0.2467], ["N", 0.8333, 1.0, 0.2467], ["N", 0.6667, 0.1667, 0.2467], ["N", 0.8333, 0.5, 0.2467], ["N", 0.0, 0.8333, 0.2467], ["N", 1.0, 0.3333, 0.2467], ["H", 0.3333, 1.0, 0.2695], ["H", 0.1667, 0.1667, 0.2695], ["H", 0.3333, 0.5, 0.2695], ["H", 0.5, 0.8333, 0.2695], ["H", 0.6667, 0.6667, 0.2695], ["H", 0.6667, 0.1667, 0.2695], ["H", 0.8333, 0.5, 0.2695], ["H", 0.0, 0.8333, 0.2695], ["H", 1.0, 0.3333, 0.2695], ["O", 0.4357, 0.8765, 0.7212], ["O", 0.1641, 0.7475, 0.7892], ["O", 0.8424, 0.5114, 0.8949], ["Ta", 0.4858, 0.3508, 0.6953], ["O", 0.0961, 0.6412, 0.8551], ["O", 0.8534, 0.6655, 0.9598], ["Lu", 0.312, 0.8153, 0.9294], ["O", 0.8635, 0.2247, 0.8596], ["O", 0.8508, 0.6349, 0.7865], ["Ta", 0.6845, 0.0023, 0.9315], ["O", 0.3216, 0.1605, 0.8377], ["Ta", 0.3472, 0.2169, 0.7976], ["O", 0.7677, 0.8893, 0.7725], ["O", 0.1256, 0.8914, 0.8627], ["Ta", 0.7393, 0.5513, 0.8189], ["O", 0.848, 0.6906, 0.8491], ["O", 0.2428, 0.9446, 0.7369], ["O", 0.3448, 0.6751, 0.6672], ["O", 0.3628, 0.8508, 0.8334], ["Ta", 0.2418, 0.0362, 0.7], ["O", 0.8584, 0.6352, 0.6685], ["O", 0.5472, 0.7116, 0.7164], ["O", 0.5318, 0.5237, 0.9582], ["O", 0.6537, 0.1466, 0.9133], ["O", 0.5361, 0.4097, 0.8068], ["O", 0.2639, 0.5825, 0.9105], ["Ta", 0.9791, 0.1428, 0.8766], ["O", 0.3122, 0.3725, 0.7869], ["Ta", 0.4559, 0.0154, 0.7492], ["O", 0.5074, 0.9433, 0.7817], ["O", 0.1, 0.744, 0.9126], ["O", 0.058, 0.4718, 0.8123], ["O", 0.1479, 0.1316, 0.891], ["O", 0.0979, 0.2854, 0.6717], ["O", 0.0909, 0.2602, 0.8417], ["O", 0.9962, 0.2239, 0.7817], ["Ta", 0.2122, 0.6769, 0.8207], ["O", 0.8129, 0.0071, 0.9027], ["Lu", 0.0378, 0.7793, 0.7599], ["Lu", 0.7166, 0.2895, 0.8751], ["O", 0.6542, 0.4581, 0.7185], ["O", 0.5211, 0.9848, 0.6679], ["O", 0.6228, 0.3158, 0.667], ["O", 0.3312, 0.6819, 0.9618], ["O", 0.0016, 0.9707, 0.959], ["O", 0.9108, 0.797, 0.9035], ["O", 0.352, 0.3169, 0.7234], ["O", 0.1839, 0.1097, 0.7774], ["O", 0.6125, 0.6367, 0.8304], ["O", 0.1689, 0.8441, 0.962], ["Ta", 0.0442, 0.3987, 0.6977], ["O", 0.6516, 0.3303, 0.9584], ["O", 0.4484, 0.1509, 0.7768], ["O", 0.5668, 0.621, 0.7671], ["Ta", 0.0025, 0.8207, 0.9412], ["O", 0.8547, 0.384, 0.7049], ["Lu", 0.6787, 0.5163, 0.9267], ["Ta", 0.1242, 0.4411, 0.934], ["O", 0.6184, 0.6381, 0.9008], ["O", 0.9624, 0.9729, 0.6634], ["O", 0.3652, 0.169, 0.9593], ["O", 0.5556, 0.1239, 0.8495], ["O", 0.4881, 0.4796, 0.6686], ["O", 0.0979, 0.0779, 0.7132], ["O", 0.7723, 0.4182, 0.8341], ["Ta", 0.2536, 0.0614, 0.8746], ["O", 0.4487, 0.1417, 0.7106], ["O", 0.0218, 0.2943, 0.9082], ["O", 0.9185, 0.988, 0.8533], ["O", 0.3279, 0.1869, 0.6688], ["O", 0.3488, 0.028, 0.9064], ["Ta", 0.7043, 0.7653, 0.7413], ["O", 0.7542, 0.1402, 0.8061], ["O", 0.6506, 0.8402, 0.9581], ["O", 0.0156, 0.6386, 0.7265], ["Lu", 0.1641, 0.2719, 0.7488], ["O", 0.1849, 0.8981, 0.6713], ["Ta", 0.979, 0.6832, 0.8783], ["Lu", 0.7962, 0.0895, 0.7628], ["O", 0.8256, 0.1474, 0.6688], ["O", 0.4985, 0.0087, 0.9575], ["Lu", 0.4801, 0.6557, 0.9313], ["Ta", 0.848, 0.56, 0.7058], ["Ta", 0.507, 0.1789, 0.9348], ["O", 0.198, 0.3648, 0.9598], ["O", 0.6494, 0.1301, 0.7386], ["Ta", 0.9307, 0.073, 0.6918], ["O", 0.6296, 0.8976, 0.8458], ["O", 0.3473, 0.6172, 0.8116], ["O", 0.6529, 0.8363, 0.6654], ["O", 0.5135, 0.8536, 0.9125], ["Lu", 0.6628, 0.1785, 0.6922], ["Ta", 0.5627, 0.9925, 0.8259], ["Ta", 0.96, 0.2828, 0.8194], ["O", 0.1802, 0.4672, 0.7253], ["Lu", 0.7345, 0.8014, 0.8684], ["O", 0.7869, 0.9508, 0.7174], ["Ta", 0.4951, 0.8061, 0.6879], ["Ta", 0.4672, 0.5503, 0.8014], ["O", 0.5505, 0.313, 0.9033], ["O", 0.8048, 0.1295, 0.9605], ["O", 0.0568, 0.5163, 0.6661], ["O", 0.9594, 0.2181, 0.7228], ["O", 0.844, 0.7264, 0.7289], ["O", 0.0146, 0.4893, 0.9578]]}, "definitions": "The barrier for holes is the channel's valence edge less the insulator's, and that for electrons is the insulator's conduction edge less the channel's. By our own rule, the glass's valence edge passes over one filled level for every 20 anions, which in oxides usually puts it 0.2 to 0.7 eV under the highest, and with nitrogen can put it further. Its conduction edge passes over up to as many empty levels that are spread over fewer than ten atoms.", "run_times": ["r²SCAN and HSE06 on the channel's crystal (4 atoms): 11 s on 16 vCPUs (Intel Xeon).", "melt, quench and vibrations of the glass with PET-MAD, 6 runs (96 atoms): 981 to 3,598 s each on 4 vCPUs (AMD EPYC, Intel Xeon).", "r²SCAN relaxation of the glass in the DFT code, 6 runs (96 atoms): 207 to 634 s each on 16 vCPUs (AMD EPYC, Intel Xeon).", "levels of the glass in the DFT code, once with HSE06 and twice with dielectric-dependent PBE0, 6 runs (96 atoms): 291 to 834 s each on 16 vCPUs (AMD EPYC, Intel Xeon).", "melt and quench of the insulator on the channel with PET-MAD, 10 runs (273 atoms): 952 to 2,759 s each on 16 vCPUs (AMD EPYC, Intel Xeon).", "r²SCAN relaxation of the stack in the DFT code, 10 runs (363 atoms): 328 to 867 s each on 16 vCPUs (Intel Xeon)."]}